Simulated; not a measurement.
{"formula": "RbLa2Cl6", "space_group": "C2/c", "property": "Bader charges", "method": {"name": "r²SCAN+rVV10, with Bader's analysis of the density", "program": "our DFT code", "known_error": "In our tests on over 100 crystals, our DFT code's and VASP's mean charges of an element differed by 0.01 e in the median, and by about 0.3 e at most, in perchlorates, where our DFT code's match a calculation with all the electrons."}, "notes": ["A Bader charge is not an oxidation state: in a salt it's usually smaller, and in an alloy it also counts how the atoms share the space.", "Our own script averages the atoms' charges, and gives any maximum of the density on a bond between two like atoms of a non-metal or metalloid to those atoms.", "Electrons between the atoms, as in an electride, count as an atom's unless the density has a maximum there.", "The remaining notes are on the crystal's structure and ground state.", "Without a U, r²SCAN+rVV10 can turn an insulating oxide or halide with moments into a metal.", "r²SCAN+rVV10 can give a metal moments that are too large, or that the real one lacks, and can choose the wrong order."], "structure": {"cell": {"a": 16.963, "b": 9.015, "c": 7.569, "beta": 102.66}, "sites": [["Rb", "4e", 0, 0.2205, 0.25], ["La", "8f", 0.2348, 0.4992, 0.1175], ["Cl", "8f", 0.1076, 0.4885, 0.8051], ["Cl", "8f", 0.1675, 0.1838, 0.5807], ["Cl", "8f", 0.1689, 0.1849, 0.0887]], "relaxed_in": "r²SCAN+rVV10", "starting_structure": "a calculated one from the Alexandria database"}, "values": {"mean_charges_e": {"Rb": 0.89, "La": 1.86, "Cl": -0.77}, "mean_basin_volumes_Å3": {"Rb": 28.3, "La": 21.4, "Cl": 30.4}}, "ground_state": {"method": "r²SCAN+rVV10", "program": "our DFT code", "energy_above_hull_meV_per_atom": 56, "magnetic_order": "antiferromagnetic"}, "notes_on_the_results": {"notes": ["The basins leave out 10% of the cell, where the density is under 0.001 electrons per bohr³."]}, "run_times": {"this_property": ["Our DFT code, r²SCAN+rVV10 single point with Bader charges (18 atoms, 192 k-points, spin-polarised): 4.8 min on 16 vCPUs (Intel Xeon)."]}}